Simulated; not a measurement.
{"formula": "MoMn3Pt12", "space_group": "P4/mmm", "property": "Bader charges", "method": {"name": "r²SCAN, with Bader's analysis of the density", "program": "our DFT code", "known_error": "In our tests on over 100 crystals, our DFT code's and VASP's mean charges of an element differed by 0.01 e in the median, and by about 0.3 e at most, in perchlorates, where our DFT code's match a calculation with all the electrons."}, "notes": ["A Bader charge is not an oxidation state: in a salt it's usually smaller, and in an alloy it also counts how the atoms share the space.", "Our own script averages the atoms' charges, and gives any maximum of the density on a bond between two like atoms of a non-metal or metalloid to those atoms.", "Electrons between the atoms, as in an electride, count as an atom's unless the density has a maximum there.", "The values leave out spin–orbit coupling.", "The remaining notes are on the crystal's structure and ground state.", "r²SCAN can give a metal moments that are too large, or that the real one lacks, and can choose the wrong order."], "values": {"mean_charges_e": {"Mo": 1.29, "Mn": 1.12, "Pt": -0.39}, "mean_basin_volumes_Å3": {"Mo": 12.0, "Mn": 9.7, "Pt": 16.6}}, "structure": {"cell": {"a": 3.919, "c": 15.681}, "sites": [["Mo", "1a", 0, 0, 0], ["Mn", "1b", 0, 0, 0.5], ["Mn", "2g", 0, 0, 0.2539], ["Pt", "1c", 0.5, 0.5, 0], ["Pt", "1d", 0.5, 0.5, 0.5], ["Pt", "2h", 0.5, 0.5, 0.2497], ["Pt", "4i", 0, 0.5, 0.1233], ["Pt", "4i", 0, 0.5, 0.3755]], "relaxed_in": "r²SCAN", "starting_structure": "a calculated one from the Alexandria database"}, "ground_state": {"method": "r²SCAN", "program": "our DFT code", "energy_above_hull_meV_per_atom": 8, "magnetic_order": "ferromagnetic"}, "run_times": {"this_property": ["Our DFT code, r²SCAN single point with Bader charges (16 atoms, 1,152 k-points, spin-polarised): 3.9 min on 16 vCPUs (Intel Xeon)."]}}